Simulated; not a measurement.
{"material": "amorphous SiO₂/largely crystalline HfO₂ with an oxide layer of 75% Ge and 25% Y", "family": "dipole layers between amorphous silica and largely crystalline hafnia", "design": {"dopant": "Ge", "codopant": "Y", "share": 25}, "added_cations_1e14_per_cm2": {"Ge": 5.44, "Y": 1.81}, "method": "Learned potentials made this structure. NEP89 quenched the two films, and PET-MAD relaxed them, and then, with every mass set to 25 u, melted the middle of the stack at 5000 K, held it at 3200 K for 4.5 ps, cooled it to 1400 K in 9 ps and then to 100 K, and relaxed it. r²SCAN at 500 eV (PAW, Γ point, dipole correction) then relaxed it for up to 12 steps, towards 0.12 eV/Å. Atoms tagged 0 stayed where the potentials put them, and those tagged 2 moved as one body. The undoped stacks' and crystalline oxides' values were calculated beforehand in the DFT code, with the same PAW files. A threshold shift is the vacuum step of a blank, which is the same stack with a layer of HfO₂, less this stack's.", "check_against_measurements": "This method missed its check: for six elements, differences between mean shifts were 0.32 V off, where 0.25 was allowed and predicting no change gives 0.44. That supports a large change's direction, and not its size. The other quantities are unchecked. No measured shift was compared for Ge. Measured with Y alone, in other stacks: −0.14 V for 0.1 nm of its oxide, and −0.22 V for 0.7 nm (Zheng et al., IEEE Transactions on Electron Devices, 2022).", "limits": "There is no silicon channel, gate metal or fixed charge, and the layer was put at the interface by hand. The potentials have no explicit long-range electrostatics. PET-MAD's energies favour large dipoles more than r²SCAN's do, so it probably exaggerates differences between layers. The slab's free faces can set its gap. The melt's height is fixed by an assumed volume for each oxide, which the added thickness mostly repeats.", "note": "This is one small glass. Its step scatters from glass to glass by 0.6 to 1.2 V, depending on the layer, so only the mean of many is a prediction. A state's shares are as the DFT code divides it among the atoms, and another division would give other shares.", "zero_of_the_shifts": "The blank only adds HfO₂ to HfO₂, which should shift nothing, yet its vacuum step lies 0.26 ± 0.05 V from that of the stack with no layer, for an unknown cause. So the zero of these shifts is unsure by about that much, and those from the blank were mostly more negative than the measured ones. This layer's mean shift is negative from the blank and positive from the stack with no layer, so the calculation doesn't show which way it moves a threshold.", "threshold_shift_of_all_cells_V": {"mean": -0.084, "standard_error": 0.071, "cells": 126, "mean_from_the_stack_with_no_layer": 0.177}, "r2SCAN": {"vacuum_step_hafnia_less_silica_eV": -2.374, "slab_gap_eV": 3.955, "highest_filled_state_shares": {"O": 0.94, "Si": 0.02, "Hf": 0.0, "Ge": 0.0, "Y": 0.03}, "lowest_empty_state_shares": {"O": 0.58, "Si": 0.0, "Hf": 0.24, "Ge": 0.15, "Y": 0.03}, "threshold_shift_V": 0.781, "largest_force_left_eV_per_angstrom": 0.086, "dopants": {"Ge": {"effective_coordination_number": 4.22, "oxygen_bond_angstrom": 1.785, "share_of_its_oxygens_on_Si": 0.05, "share_of_its_oxygens_on_Hf": 0.81}, "Y": {"effective_coordination_number": 5.31, "oxygen_bond_angstrom": 2.245, "share_of_its_oxygens_on_Si": 0.18, "share_of_its_oxygens_on_Hf": 0.73}}, "Si_O_Si_bridges": 44, "oxygens_on_one_Si": 8, "O_O_bonds": 0}, "structure_from_the_learned_potentials": {"cell_angstrom": [10.5, 10.5, 29.0], "elements": "O O O Si O Si O Si O O O Si Si O Si O Si O O Si O O O Si Si O O O Si Si O Si O Si O Si O Si O Si O O Si O Si O O O O Si O O O O O O O O O O Si O Si O Si O O O O O Si O O O O O Hf O Hf Hf Hf Hf O O O O Hf O O Hf O O Hf O O Hf O O Hf O O O Hf O O O O Hf O Hf Hf O O O Hf O Hf O Hf O Hf O O Hf O O O O O O O O O O Hf Hf O Hf O Hf O O Hf O Ge O O O Y O O Ge O Ge O O Ge O O O O O Ge O Ge O Y", "tags": "00010110010111000001011011011100011010101001101101001010110000110101000111112111221121212222221222112111212122122211121211122221211211212212211211111111111111111111111", "positions_angstrom": [[5.747, 2.725, 7.594], [1.735, 3.892, 5.625], [0.318, 4.396, 7.772], [6.277, 3.042, 9.098], [6.294, 5.914, 7.454], [4.653, 3.515, 11.57], [1.199, 4.012, 10.115], [0.259, 4.372, 6.144], [9.318, 0.576, 5.363], [9.822, 7.315, 12.289], [5.131, 6.697, 5.358], [0.355, 10.182, 14.391], [0.61, 5.173, 9.187], [0.499, 2.443, 12.003], [8.843, 1.992, 6.024], [10.344, 5.91, 5.741], [7.461, 5.685, 8.556], [9.013, 8.357, 6.003], [1.593, 8.544, 7.727], [5.696, 9.239, 12.721], [6.5, 4.325, 5.403], [5.889, 8.949, 9.419], [10.311, 0.195, 12.924], [5.953, 2.95, 6.005], [1.764, 7.916, 9.207], [5.961, 7.963, 11.739], [3.918, 0.04, 8.59], [9.892, 5.961, 10.0], [9.747, 7.466, 10.694], [4.354, 8.986, 8.894], [9.634, 3.344, 5.534], [9.035, 6.769, 6.205], [1.346, 0.962, 8.396], [1.606, 3.569, 11.614], [2.943, 3.613, 15.808], [6.416, 5.857, 5.824], [0.514, 8.328, 10.144], [2.049, 9.017, 6.245], [6.781, 1.716, 9.905], [10.226, 0.905, 8.427], [6.879, 6.414, 9.861], [4.352, 7.884, 7.697], [3.193, 3.701, 6.353], [1.752, 6.312, 8.985], [6.789, 7.948, 10.352], [0.735, 9.336, 5.387], [3.162, 8.428, 9.871], [4.636, 4.791, 12.522], [9.304, 1.963, 7.593], [6.856, 1.47, 11.531], [8.743, 6.346, 7.778], [9.842, 10.011, 7.7], [1.612, 4.797, 12.667], [4.4, 3.028, 5.44], [8.38, 8.326, 10.382], [3.531, 5.275, 6.834], [5.107, 3.722, 10.002], [3.112, 2.904, 11.586], [7.236, 1.981, 5.688], [2.794, 10.474, 6.352], [9.833, 9.723, 6.1], [7.792, 6.409, 5.25], [9.931, 1.27, 11.691], [8.394, 1.736, 11.991], [3.943, 6.858, 6.46], [9.938, 0.893, 10.076], [7.516, 4.09, 8.873], [1.78, 0.423, 15.013], [2.828, 7.73, 5.647], [3.059, 2.506, 7.475], [2.815, 0.906, 7.705], [6.463, 10.476, 12.023], [9.252, 0.475, 19.169], [7.851, 8.59, 18.16], [9.029, 7.227, 15.53], [2.071, 5.599, 19.97], [0.506, 5.567, 23.32], [0.476, 2.981, 17.947], [10.282, 6.697, 14.059], [0.446, 1.709, 19.553], [2.257, 8.231, 22.215], [7.505, 5.568, 23.32], [3.601, 10.058, 18.759], [6.661, 5.763, 14.859], [7.506, 6.82, 21.736], [6.252, 7.49, 16.568], [9.255, 8.231, 22.218], [5.747, 2.618, 20.103], [7.504, 4.096, 21.932], [5.752, 2.98, 22.222], [0.504, 9.346, 21.932], [9.254, 4.42, 23.747], [7.507, 0.315, 23.326], [7.503, 1.569, 21.744], [7.3, 0.549, 17.126], [0.505, 0.314, 23.326], [5.76, 9.668, 23.747], [2.255, 4.417, 23.749], [9.294, 9.774, 17.544], [2.284, 2.252, 20.154], [7.508, 9.348, 21.929], [5.692, 7.653, 19.822], [7.662, 7.086, 19.549], [5.747, 2.451, 12.187], [5.75, 1.612, 23.698], [0.346, 2.749, 15.224], [2.254, 6.86, 23.687], [0.468, 6.868, 19.656], [5.755, 6.862, 23.69], [4.004, 5.567, 23.318], [4.321, 3.948, 17.358], [4.002, 4.094, 21.93], [9.253, 9.666, 23.75], [9.257, 1.61, 23.698], [1.728, 2.086, 16.418], [9.284, 8.067, 20.216], [3.138, 9.187, 14.793], [2.253, 1.607, 23.7], [9.37, 4.306, 18.31], [5.753, 4.422, 23.744], [4.136, 1.36, 19.651], [3.337, 5.908, 17.448], [2.255, 8.145, 19.813], [2.253, 2.977, 22.225], [0.505, 6.819, 21.734], [4.005, 6.82, 21.734], [2.258, 9.665, 23.745], [6.439, 8.7, 14.088], [9.258, 6.86, 23.692], [5.955, 0.23, 19.473], [7.716, 5.79, 17.954], [0.505, 1.567, 21.743], [0.466, 5.947, 17.773], [5.798, 3.136, 16.373], [9.253, 2.979, 22.224], [3.828, 6.329, 19.635], [4.002, 1.568, 21.742], [5.758, 8.231, 22.216], [4.891, 4.828, 19.057], [4.007, 0.314, 23.325], [4.01, 9.347, 21.931], [1.223, 0.471, 17.972], [7.443, 1.537, 19.6], [0.505, 4.094, 21.932], [9.383, 3.614, 14.882], [9.323, 2.891, 20.07], [3.532, 2.235, 17.897], [4.152, 9.528, 13.116], [5.686, 9.375, 17.722], [9.321, 5.601, 19.804], [4.017, 7.168, 14.646], [7.761, 6.204, 16.221], [4.42, 9.838, 16.02], [2.023, 9.318, 18.346], [2.35, 8.286, 16.841], [9.819, 10.232, 15.65], [1.825, 6.538, 16.806], [0.982, 8.661, 14.234], [8.127, 2.376, 14.985], [1.461, 6.133, 15.159], [8.915, 4.618, 16.289], [7.883, 2.869, 18.037], [7.247, 2.196, 16.48], [0.305, 8.612, 18.284], [5.755, 7.307, 14.887], [9.503, 4.875, 13.734], [3.2, 5.064, 14.026]]}, "structure_after_r2SCAN": {"cell_angstrom": [10.5, 10.5, 29.0], "elements": "O O O Si O Si O Si O O O Si Si O Si O Si O O Si O O O Si Si O O O Si Si O Si O Si O Si O Si O Si O O Si O Si O O O O Si O O O O O O O O O O Si O Si O Si O O O O O Si O O O O O Hf O Hf Hf Hf Hf O O O O Hf O O Hf O O Hf O O Hf O O Hf O O O Hf O O O O Hf O Hf Hf O O O Hf O Hf O Hf O Hf O O Hf O O O O O O O O O O Hf Hf O Hf O Hf O O Hf O Ge O O O Y O O Ge O Ge O O Ge O O O O O Ge O Ge O Y", "tags": "00010110010111000001011011011100011010101001101101001010110000110101000111112111221121212222221222112111212122122211121211122221211211212212211211111111111111111111111", "positions_angstrom": [[5.747, 2.725, 7.594], [1.735, 3.892, 5.625], [0.318, 4.396, 7.772], [6.288, 3.041, 9.078], [6.294, 5.914, 7.454], [4.715, 3.551, 11.539], [1.284, 3.988, 10.031], [0.259, 4.372, 6.144], [9.318, 0.576, 5.363], [9.737, 7.392, 12.201], [5.131, 6.697, 5.358], [0.436, 10.177, 14.209], [0.657, 5.176, 9.159], [0.538, 2.511, 11.974], [8.843, 1.992, 6.024], [10.344, 5.91, 5.741], [7.461, 5.685, 8.556], [9.013, 8.357, 6.003], [1.593, 8.544, 7.727], [5.831, 9.306, 12.653], [6.5, 4.325, 5.403], [5.905, 8.962, 9.387], [10.352, 0.215, 12.784], [5.953, 2.95, 6.005], [1.801, 7.915, 9.196], [6.107, 8.008, 11.714], [3.918, 0.04, 8.59], [9.945, 5.96, 9.979], [9.762, 7.489, 10.605], [4.364, 8.991, 8.882], [9.634, 3.344, 5.534], [9.035, 6.769, 6.205], [1.346, 0.962, 8.396], [1.636, 3.63, 11.556], [3.04, 3.609, 15.56], [6.416, 5.857, 5.824], [0.558, 8.338, 10.131], [2.049, 9.017, 6.245], [6.819, 1.725, 9.877], [10.226, 0.905, 8.427], [6.887, 6.413, 9.861], [4.352, 7.884, 7.697], [3.193, 3.701, 6.353], [1.8, 6.313, 8.971], [6.84, 7.968, 10.28], [0.735, 9.336, 5.387], [3.192, 8.424, 9.875], [4.778, 4.879, 12.409], [9.304, 1.963, 7.593], [6.934, 1.533, 11.498], [8.743, 6.346, 7.778], [9.842, 10.011, 7.7], [1.611, 4.946, 12.498], [4.4, 3.028, 5.44], [8.422, 8.343, 10.205], [3.531, 5.275, 6.834], [5.089, 3.692, 9.957], [3.154, 2.994, 11.684], [7.236, 1.981, 5.688], [2.794, 10.474, 6.352], [9.833, 9.723, 6.1], [7.792, 6.409, 5.25], [9.969, 1.346, 11.634], [8.458, 1.877, 11.943], [3.943, 6.858, 6.46], [9.944, 0.922, 10.054], [7.516, 4.09, 8.873], [1.857, 0.432, 14.792], [2.828, 7.73, 5.647], [3.059, 2.506, 7.475], [2.815, 0.906, 7.705], [6.644, 10.524, 11.995], [9.349, 0.436, 18.905], [7.903, 8.527, 17.913], [9.098, 7.228, 15.388], [2.184, 5.594, 19.706], [0.606, 5.519, 23.054], [0.582, 2.955, 17.7], [10.333, 6.711, 13.892], [0.543, 1.676, 19.285], [2.357, 8.183, 21.95], [7.605, 5.52, 23.054], [3.7, 10.032, 18.536], [6.769, 5.766, 14.588], [7.606, 6.772, 21.471], [6.248, 7.375, 16.388], [9.355, 8.183, 21.952], [5.856, 2.587, 19.833], [7.604, 4.048, 21.666], [5.852, 2.932, 21.956], [0.604, 9.298, 21.667], [9.354, 4.372, 23.482], [7.607, 0.267, 23.06], [7.603, 1.521, 21.479], [7.39, 0.479, 16.842], [0.605, 0.266, 23.061], [5.86, 9.62, 23.482], [2.355, 4.369, 23.484], [9.356, 9.698, 17.314], [2.383, 2.223, 19.895], [7.608, 9.3, 21.663], [5.783, 7.614, 19.599], [7.751, 7.035, 19.297], [5.787, 2.468, 12.153], [5.85, 1.564, 23.433], [0.442, 2.779, 14.999], [2.353, 6.812, 23.422], [0.561, 6.834, 19.394], [5.855, 6.814, 23.424], [4.104, 5.519, 23.052], [4.439, 3.929, 17.081], [4.102, 4.046, 21.664], [9.353, 9.618, 23.485], [9.357, 1.562, 23.433], [1.828, 2.096, 16.172], [9.374, 8.03, 19.953], [3.224, 9.208, 14.573], [2.352, 1.559, 23.435], [9.467, 4.271, 18.05], [5.852, 4.374, 23.478], [4.235, 1.339, 19.386], [3.447, 5.888, 17.184], [2.332, 8.136, 19.586], [2.353, 2.929, 21.959], [0.605, 6.771, 21.469], [4.105, 6.772, 21.469], [2.358, 9.617, 23.48], [6.506, 8.768, 14.053], [9.358, 6.812, 23.426], [6.061, 0.205, 19.198], [7.785, 5.718, 17.728], [0.605, 1.519, 21.477], [0.575, 5.908, 17.528], [5.912, 3.084, 16.116], [9.353, 2.931, 21.958], [3.949, 6.292, 19.365], [4.102, 1.52, 21.477], [5.858, 8.183, 21.95], [4.993, 4.785, 18.8], [4.107, 0.266, 23.06], [4.11, 9.299, 21.666], [1.348, 0.452, 17.74], [7.546, 1.499, 19.335], [0.605, 4.046, 21.667], [9.464, 3.603, 14.62], [9.417, 2.858, 19.809], [3.641, 2.238, 17.647], [4.269, 9.607, 12.939], [5.768, 9.35, 17.461], [9.423, 5.563, 19.547], [4.087, 7.194, 14.41], [7.822, 6.164, 16.004], [4.456, 9.882, 15.82], [2.119, 9.298, 18.113], [2.461, 8.27, 16.621], [9.914, 10.231, 15.465], [1.928, 6.532, 16.581], [1.061, 8.664, 14.036], [8.241, 2.334, 14.727], [1.534, 6.146, 14.948], [8.988, 4.585, 16.042], [8.009, 2.797, 17.754], [7.351, 2.129, 16.209], [0.399, 8.581, 18.035], [5.822, 7.279, 14.679], [9.555, 4.9, 13.514], [3.248, 5.093, 13.817]]}, "run_times": ["melt and quench of 2 cells with the learned potential PET-MAD, 64 runs (167 atoms): 2,322 to 6,673 s each on 4 vCPUs (AMD EPYC, Intel Xeon).", "r²SCAN relaxation, 127 runs (167 atoms): 107 to 737 s each on 16 vCPUs (AMD EPYC, Intel Xeon).", "HSE06 single point, 4 runs (167 atoms): 471 to 529 s each on 16 vCPUs (AMD EPYC)."]}